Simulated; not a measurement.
{"series": "A metal's adatom takes a ligand from the terrace and desorbs (the metal and its face: Ni on NiAl(110); the element that it takes: F; the atoms of that element that it already has: 1; its other ligands, which are O atoms: 0)", "what_changes": "the atoms of that element on the cell's terrace", "about": "These values are gathered from the members' own records, and the series may have further members that aren't given here. A pair of members is compared in the methods that have both. The methods disagree on it if two put it in opposite orders, each by more than any stated margin, and it's otherwise too close to tell if one is within that margin. Signs are counted likewise. A percentage is null where the mean size is within the margin. Agreement between methods doesn't show that they're right.", "quantities": [{"quantity": "the barrier to the ligand's uptake, from the lowest earlier minimum, in eV", "methods_and_checks": ["Plane-wave PAW DFT on slabs in the DFT code, with no zero-point terms. A learned potential proposed the structures, r²SCAN+rVV10 converged them, and any other method is a single point on those. This sort of step hasn't been checked against measurements. In a related check of 14 measured bonds of H, O, Cl and I atoms to metals, r²SCAN+rVV10 overbound by a mean 12% (28% in the four with a halogen), where RPBE erred by 5%. RPBE has no dispersion term, so can put a state that dispersion binds, as it does a large adsorbed molecule, far too high. The methods' agreement is therefore also counted without it. Each member's path starts from just one arrangement. So a difference of several tenths of an eV, or as much as a barrier itself, may only reflect the side from which the ligand comes, or a missed path."], "members": [{"member": "1", "note": "Its own record lists a doubt. The barrier's saddle is that of a move before the uptake, with the new bond's atoms still 2.8 Å apart. Its path ends 0.30 eV above the lowest adsorbed product found.", "r²SCAN+rVV10": 0.01, "rev-vdW-DF2": 0.2, "RPBE": 0.14}, {"member": "4", "note": "Its own record lists a doubt. It counts from a form of the surface 0.14 eV below the prepared one. The barrier counts from before a move of 3.6 Å to the path's start, whose own saddle wasn't located. Its path ends 0.25 eV above the lowest adsorbed product found. ", "r²SCAN+rVV10": 0.24, "rev-vdW-DF2": -0.05, "RPBE": -0.27}, {"member": "9", "note": "The terrace also rebuilds, with Al58 moving by over 1.1 Å, and the path's values include that."}], "agreement": {"margin": 0.03, "all methods but RPBE": {"on_each_member's_sign": {"agree": 0, "disagree": 1, "too_close_to_tell": 1}, "on_each_pair's_order": {"agree": 0, "disagree": 1}}, "all methods": {"on_each_member's_sign": {"agree": 0, "disagree": 1, "too_close_to_tell": 1}, "on_each_pair's_order": {"agree": 0, "disagree": 1}}, "rev-vdW-DF2 against r²SCAN+rVV10": {"on_each_member's_sign": {"agree": 0, "disagree": 1, "too_close_to_tell": 1}, "on_each_pair's_order": {"agree": 0, "disagree": 1}, "mean_difference": -0.05, "mean_absolute_difference_as_percent_of_the_mean_size": 192.0, "mean_absolute_difference_in_changes_between_members_as_percent_of_their_mean_size": 208.7}, "RPBE against r²SCAN+rVV10": {"on_each_member's_sign": {"agree": 0, "disagree": 1, "too_close_to_tell": 1}, "on_each_pair's_order": {"agree": 0, "disagree": 1}, "mean_difference": -0.19, "mean_absolute_difference_as_percent_of_the_mean_size": 256.0, "mean_absolute_difference_in_changes_between_members_as_percent_of_their_mean_size": 278.3}}}, {"quantity": "the reaction energy of the ligand's uptake, to the lowest adsorbed product found, in eV", "methods_and_checks": ["Plane-wave PAW DFT on slabs in the DFT code, with no zero-point terms. A learned potential proposed the structures, r²SCAN+rVV10 converged them, and any other method is a single point on those. This sort of step hasn't been checked against measurements. In a related check of 14 measured bonds of H, O, Cl and I atoms to metals, r²SCAN+rVV10 overbound by a mean 12% (28% in the four with a halogen), where RPBE erred by 5%. RPBE has no dispersion term, so can put a state that dispersion binds, as it does a large adsorbed molecule, far too high. The methods' agreement is therefore also counted without it."], "members": [{"member": "1", "note": "Its own record lists a doubt.", "r²SCAN+rVV10": -0.4, "rev-vdW-DF2": -0.08, "RPBE": -0.07}, {"member": "4", "note": "Its own record lists a doubt. It counts from a form of the surface 0.14 eV below the prepared one. r²SCAN+rVV10 chose that product, and in RPBE the path's end is lower.", "r²SCAN+rVV10": -0.21, "rev-vdW-DF2": 0.09, "RPBE": -0.09}, {"member": "9", "note": "Its own record lists a doubt.", "r²SCAN+rVV10": -0.25, "rev-vdW-DF2": 0.02, "RPBE": -0.09}], "agreement": {"margin": 0.03, "all methods but RPBE": {"on_each_member's_sign": {"agree": 1, "disagree": 1, "too_close_to_tell": 1}, "on_each_pair's_order": {"agree": 3, "disagree": 0}}, "all methods": {"on_each_member's_sign": {"agree": 1, "disagree": 1, "too_close_to_tell": 1}, "on_each_pair's_order": {"agree": 0, "disagree": 0, "too_close_to_tell": 3}}, "rev-vdW-DF2 against r²SCAN+rVV10": {"on_each_member's_sign": {"agree": 1, "disagree": 1, "too_close_to_tell": 1}, "on_each_pair's_order": {"agree": 3, "disagree": 0}, "mean_difference": 0.297, "mean_absolute_difference_as_percent_of_the_mean_size": 103.5, "mean_absolute_difference_in_changes_between_members_as_percent_of_their_mean_size": 26.3}, "RPBE against r²SCAN+rVV10": {"on_each_member's_sign": {"agree": 3, "disagree": 0}, "on_each_pair's_order": {"agree": 0, "disagree": 0, "too_close_to_tell": 3}, "mean_difference": 0.203, "mean_absolute_difference_as_percent_of_the_mean_size": 70.9, "mean_absolute_difference_in_changes_between_members_as_percent_of_their_mean_size": 110.5}}}, {"quantity": "the desorption energy of the lowest adsorbed product found, in eV", "methods_and_checks": ["Plane-wave PAW DFT on slabs in the DFT code, with no zero-point terms. A learned potential proposed the structures, r²SCAN+rVV10 converged them, and any other method is a single point on those. This sort of step hasn't been checked against measurements. In a related check of 14 measured bonds of H, O, Cl and I atoms to metals, r²SCAN+rVV10 overbound by a mean 12% (28% in the four with a halogen), where RPBE erred by 5%. RPBE has no dispersion term, so can put a state that dispersion binds, as it does a large adsorbed molecule, far too high. The methods' agreement is therefore also counted without it."], "members": [{"member": "1", "note": "Its own record lists a doubt.", "r²SCAN+rVV10": 3.72, "rev-vdW-DF2": 3.71, "RPBE": 2.78}, {"member": "4", "note": "Its own record lists a doubt. r²SCAN+rVV10 chose that product, and in RPBE the path's end is lower.", "r²SCAN+rVV10": 3.68, "rev-vdW-DF2": 3.49, "RPBE": 2.49}, {"member": "9", "note": "Its own record lists a doubt.", "r²SCAN+rVV10": 3.52, "rev-vdW-DF2": 3.14, "RPBE": 2.07}], "agreement": {"margin": 0.03, "all methods but RPBE": {"on_each_member's_sign": {"agree": 3, "disagree": 0}, "on_each_pair's_order": {"agree": 3, "disagree": 0}}, "all methods": {"on_each_member's_sign": {"agree": 3, "disagree": 0}, "on_each_pair's_order": {"agree": 3, "disagree": 0}}, "rev-vdW-DF2 against r²SCAN+rVV10": {"on_each_member's_sign": {"agree": 3, "disagree": 0}, "on_each_pair's_order": {"agree": 3, "disagree": 0}, "mean_difference": -0.193, "mean_absolute_difference_as_percent_of_the_mean_size": 5.3, "mean_absolute_difference_in_changes_between_members_as_percent_of_their_mean_size": 185.0}, "RPBE against r²SCAN+rVV10": {"on_each_member's_sign": {"agree": 3, "disagree": 0}, "on_each_pair's_order": {"agree": 3, "disagree": 0}, "mean_difference": -1.19, "mean_absolute_difference_as_percent_of_the_mean_size": 32.8, "mean_absolute_difference_in_changes_between_members_as_percent_of_their_mean_size": 255.0}}}, {"quantity": "the reaction energy, to the product in the gas, in eV", "methods_and_checks": ["Plane-wave PAW DFT on slabs in the DFT code, with no zero-point terms. A learned potential proposed the structures, r²SCAN+rVV10 converged them, and any other method is a single point on those. This sort of step hasn't been checked against measurements. In a related check of 14 measured bonds of H, O, Cl and I atoms to metals, r²SCAN+rVV10 overbound by a mean 12% (28% in the four with a halogen), where RPBE erred by 5%. RPBE has no dispersion term, so can put a state that dispersion binds, as it does a large adsorbed molecule, far too high. The methods' agreement is therefore also counted without it."], "members": [{"member": "1", "note": "Its own record lists a doubt.", "r²SCAN+rVV10": 3.31, "rev-vdW-DF2": 3.64, "RPBE": 2.71}, {"member": "4", "note": "Its own record lists a doubt. It counts from a form of the surface 0.14 eV below the prepared one.", "r²SCAN+rVV10": 3.47, "rev-vdW-DF2": 3.58, "RPBE": 2.41}, {"member": "9", "note": "Its own record lists a doubt.", "r²SCAN+rVV10": 3.27, "rev-vdW-DF2": 3.16, "RPBE": 1.98}], "agreement": {"margin": 0.03, "all methods but RPBE": {"on_each_member's_sign": {"agree": 3, "disagree": 0}, "on_each_pair's_order": {"agree": 2, "disagree": 1}}, "all methods": {"on_each_member's_sign": {"agree": 3, "disagree": 0}, "on_each_pair's_order": {"agree": 2, "disagree": 1}}, "rev-vdW-DF2 against r²SCAN+rVV10": {"on_each_member's_sign": {"agree": 3, "disagree": 0}, "on_each_pair's_order": {"agree": 2, "disagree": 1}, "mean_difference": 0.11, "mean_absolute_difference_as_percent_of_the_mean_size": 5.5, "mean_absolute_difference_in_changes_between_members_as_percent_of_their_mean_size": 220.0}, "RPBE against r²SCAN+rVV10": {"on_each_member's_sign": {"agree": 3, "disagree": 0}, "on_each_pair's_order": {"agree": 2, "disagree": 1}, "mean_difference": -0.983, "mean_absolute_difference_as_percent_of_the_mean_size": 29.4, "mean_absolute_difference_in_changes_between_members_as_percent_of_their_mean_size": 345.0}}}]}